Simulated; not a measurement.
{"formula": "MoTeO6", "space_group": "R-3", "property": "point defect", "of": {"defect": "N on O's site"}, "method": {"name": "HSE06 supercell at one k-point, with the atoms held where r²SCAN left them after a search in PBEsol, and corrected for its size", "program": "VASP 6.6.1, with our DFT code for the band gap and the permittivities, and pydefect 0.10.1 for the correction"}, "notes": ["Charges from +3 to −1 were calculated, in a supercell of 64 atoms whose images lie 10.1 Å apart. There, at one mean-value k-point, away from Γ, VASP relaxed 19 defect structures with PBEsol, and then, with r²SCAN, the best at each charge that the defect held. A relaxation stops, often at its first step in the second functional, once it is predicted to gain under 4 meV more in the first or 8 meV in the second, and that gain is counted. One that runs out of steps may have up to 50 meV left. The size correction (after Kumagai and Oba) uses a static permittivity of 50 to 61 by axis.", "VASP then ran HSE06 on six of the defect's structures and on the perfect cell, with the atoms held. Those are the states that were stable in r²SCAN or might become so, and the hybrid hasn't tested any other charge. The valence-band top is the perfect cell's highest level, moved by r²SCAN's step from its k-point to the true top, and the gap of 2.9 eV is HSE06's by our DFT code. These values leave out spin–orbit coupling, which hardly changes the ground state's gap.", "In such a compound of Mo, HSE06's gap may be too wide as well as too narrow, and the levels' depths err with it.", "The remaining notes are on the crystal's structure and ground state.", "The gap in r²SCAN is typically 20 to 30% too narrow, by our tests."], "caution": "Some of these results are doubtful; see the notes after them.", "values": {"host_band_gap_eV": 2.87, "stable_charges": null, "transition_levels": [{"charges": "+3/+2", "above_valence_band_eV": 1.94, "below_conduction_band_eV": 0.94}, {"charges": "+2/-1", "above_valence_band_eV": null, "below_conduction_band_eV": null}]}, "structure": {"cell": {"a": 5.05, "c": 13.12}, "sites": [["Mo", "3a", 0, 0, 0], ["Te", "3b", 0, 0, 0.5], ["O", "18f", -0.0002, 0.3927, 0.2506]], "relaxed_in": "r²SCAN", "starting_structure": "a calculated one from the Alexandria database"}, "ground_state": {"method": "r²SCAN", "program": "our DFT code", "energy_above_hull_meV_per_atom": 56, "magnetic_order": "none"}, "notes_on_the_results": {"notes": ["The study in r²SCAN has these doubts. The closed shell at a charge of +1 came out unstable beside a stable open one, from whose structure it wasn't started. So a lower form or spin of it may have been missed, and its energy and levels aren't settled. The hybrid ran only on its structures, so a level beside a charge of +1 isn't settled here either.", "As the Fermi level rises through the gap, the defect's charge seems to go from +3 to +2, then −1. (+3/+2) lies 1.94 eV above the valence-band top and 0.94 eV below the conduction-band bottom. (+2/−1) isn't settled, and came out 1.97 eV above the valence-band top and 0.90 eV below the conduction-band bottom. It takes more than one electron at once (negative U), and there the charge +1 lies 0.06 eV higher and 0 lies 0.50 eV higher.", "Counting from the valence-band top, the study from r²SCAN's energies, in the same gap, has (+3/+2) at 1.86 eV; (+2/−1) at 1.97 eV. Not all of that study's levels are settled.", "At a charge of −1, it has 1 Mo at 1.72 Å and 1 Te at 1.97 Å, where O had 1 Mo at 1.90 Å and 1 Te at 1.91 Å. At a charge of +2, with one unpaired electron and 85% of the atoms' spin on one N and one O, it has 1 O at 1.29 Å, where O had 1 Mo at 1.90 Å and 1 Te at 1.91 Å (of which 1 Mo is now 2.23 Å away and 1 Te is now 2.24 Å away), and lies 0.8 Å off the site, and one O atom has moved 1.0 Å towards the defect's site. At a charge of +3, it has 1 O at 1.21 Å, where O had 1 Mo at 1.90 Å and 1 Te at 1.91 Å (of which 1 Mo is now 2.29 Å away and 1 Te is now 2.30 Å away), and lies 0.7 Å off the site, and one O atom has moved 1.1 Å towards the defect's site.", "At a charge of +3, HSE06 leaves a force of 2.2 eV/Å, net of any in the perfect cell, on an atom, so that state might gain up to some tenths of an eV by relaxing.", "No charge more positive than +3 was calculated, though it may reach one, so a level may be missing. Only the nearest neighbours are listed, so longer bonds may be left out."], "on_the_method": {"known_error": "Only two deep acceptors' levels were checked, which were 0.06 and 0.13 eV deeper than measured."}}, "run_times": {"this_property": ["Our DFT code, r²SCAN single point (8 atoms, 98 k-points): 6 s on 4 vCPUs (Intel Xeon).", "Our DFT code, HSE06 single point with band energies (8 atoms, 98 k-points, bands at 3 k-points): 28 s on 16 vCPUs (Intel Xeon).", "Our DFT code, r²SCAN single point with band energies (8 atoms, 6×6×6 k-mesh, bands at 4 k-points): 7 s on 4 vCPUs (Intel Xeon).", "Our DFT code, r²SCAN DFPT Γ-point phonons, permittivity and Born charges with their ground state (8 atoms, 162 k-points, further k-points of its own for the field's response): 69 s on 16 vCPUs (Intel Xeon).", "pydefect, finite-size charge corrections, 28 runs: 2 to 4 s each on 4 vCPUs, summing to 66 s.", "Its runs, timed or not, include those on the perfect crystal, and the semilocal search for the defect's structures."]}}